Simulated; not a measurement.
{"formula": "Sr4Bi2O9", "space_group": "P2_1/c", "property": "point defect", "of": {"defect": "Bi on Sr's site", "site": ["Sr", "4e", 0.1592, 0.001, 0.6673]}, "method": {"name": "r²SCAN supercell at one k-point, searched from several starting structures in PBEsol, relaxed in VASP, given its energies by single points in our DFT code, corrected for its size, and set against HSE06's band edges", "program": "VASP 6.6.1 for the supercells' structures, with our DFT code for their energies, our DFT code for the band edges and the permittivity, and pydefect 0.10.1 for the correction", "known_error": "This sort of defect wasn't checked systematically, but donors' levels deeper than 0.1 eV were 0.4 eV from measured ones on average, and anion vacancies' 0.6 eV; formation energies were 0.5 eV off for Schottky and Frenkel pairs, nearly all in halides, and a like calculation of neutral oxygen vacancies was 0.8 eV off. All those tests but the oxygen vacancies' had VASP's energies for the supercells, and not our DFT code's. The cells weren't relaxed again in our DFT code, which would usually change the energies only slightly."}, "notes": ["Only the nearest neighbours are listed, so longer bonds may be left out.", "The remaining notes are on the crystal's structure and ground state.", "The gap in r²SCAN is typically 20 to 30% too narrow, by our tests."], "caution": "Some of these results are doubtful; see the notes after them.", "structure": {"cell": {"a": 8.45, "b": 6.124, "c": 19.716, "beta": 114.96}, "sites": [["Sr", "4e", 0.0718, 0.0525, 0.8293], ["Sr", "4e", 0.1592, 0.001, 0.6673], ["Sr", "4e", 0.2499, 0.5528, 0.0097], ["Sr", "4e", 0.4177, 0.0477, 0.1667], ["Bi", "2a", 0, 0, 0], ["Bi", "2b", 0.5, 0, 0], ["Bi", "4e", 0.3303, 0.5069, 0.8376], ["O", "4e", 0.0912, 0.2107, 0.5548], ["O", "4e", 0.143, 0.6637, 0.5986], ["O", "4e", 0.1518, 0.0513, 0.3792], ["O", "4e", 0.194, 0.1896, 0.2462], ["O", "4e", 0.2166, 0.7133, 0.2788], ["O", "4e", 0.2256, 0.5388, 0.4666], ["O", "4e", 0.4623, 0.0336, 0.6907], ["O", "4e", 0.4697, 0.2046, 0.9065], ["O", "4e", 0.4967, 0.7176, 0.9353]], "relaxed_in": "r²SCAN", "starting_structure": "a guess, made by putting other elements into another crystal's structure, and relaxing or resizing it with learned potentials"}, "values": {"host_band_gap_eV": 2.36, "stable_charges": [3, 1], "further_charges_may_be_stable": true, "transition_levels": [{"charges": "+3/+1", "above_valence_band_eV": 1.65, "below_conduction_band_eV": 0.71}], "formation_energy_with_fermi_level_at_valence_band_top_eV": {"+3": -5.18, "+1": -1.88}, "formation_energy_with_fermi_level_in_mid_gap_eV": -1.64, "growth_for_these_energies": {"chemical_potentials_from_elements_at_0_K_eV": {"Bi": -2.15, "Sr": -5.09}, "in_equilibrium_with": ["solid Sr₆Bi₂O₁₁ (structure by analogy)", "solid Sr₂Bi₂O₅ from the Materials Project"]}}, "ground_state": {"method": "r²SCAN", "program": "our DFT code", "energy_above_hull_meV_per_atom": 0, "magnetic_order": "none"}, "notes_on_the_results": {"notes": ["Charges from +3 to +1 were calculated, in a supercell of 120 atoms whose images lie 10.4 Å apart. There, at one mean-value k-point, away from Γ, VASP relaxed twelve defect structures with PBEsol, and then, with r²SCAN, the best at each charge that the defect held. A relaxation stops, often at its first step in the second functional, once it is predicted to gain under 4 meV more in the first or 8 meV in the second, and that gain is counted. One that runs out of steps may have up to 50 meV left. The size correction (after Kumagai and Oba) uses a static permittivity of 16 to 25 by axis. Of three sites it is on the one that is lowest at a charge of +3, by 1.81 and 1.93 eV in PBEsol. Its other charges were started only there, and on another site its levels may differ. Of the four sites that Sr has, only three were calculated.", "Aligned by the mean electrostatic potential, HSE06's valence-band top lies 0.78 eV below r²SCAN's, and its conduction-band bottom 0.15 eV above r²SCAN's, whose gap is 1.43 eV with the supercell's settings. These values leave out spin–orbit coupling, which widens the ground state's gap by 0.03 eV. Unless it is said below, a deep level stays put while those edges move, so its depth changes by that edge's shift.", "The formation energies and levels are from single points in our DFT code with r²SCAN, at the same k-point, on the structures that VASP relaxed: the perfect cell's and the defect's at charges of +3, +2 and +1. The elements' energies are our DFT code's too, as the chemical potentials are. The structures, the spins, the orbitals that decide which states count, the trapped electron's binding and the band masses are VASP's. So are r²SCAN's own gap and band edges above.", "The level (+3/+1) is where those two charges cross, but the charge +2 may be stable between them, since not every starting structure settled in the search for a distortion that traps its electron. The charge of +1 may not be stable at all, since the state at a charge of +2 may lie lower. It isn't known whether the defect can turn negative.", "At a charge of +3, it has 6 O at 2.14 to 2.16 Å, where Sr had 6 O at 2.39 to 2.44 Å. At a charge of +1, it has 6 O at 2.27 to 2.30 Å, where Sr had 6 O at 2.39 to 2.44 Å.", "By these energies the crystal can't form from O₂ at 1000 K and 1 bar (−1.10 eV for O), so the growth that needs the least of that gas is taken, whether or not it is the best.", "Not every starting structure settled in the search for a distortion that traps an electron at a charge of +3, so a lower state at a charge of +2 may have been missed.", "These further numbers aren't settled. A state at a charge of +2 isn't counted, since a carrier might trap itself more deeply. If it is counted, then by r²SCAN's own states, at +3, +2 and +1, the metastable (+3/+2) lies 0.57 eV below the conduction-band bottom. A carrier in a wide orbital is counted from its band edge there, and moves with it from r²SCAN to HSE06. The energy of an electron in a wide orbital depends on the cell. At its one k-point, the perfect crystal's lowest empty level lies 0.06 eV above the conduction-band bottom. At a charge of +2 the search for a trapped electron found one that is bound by 0.94 eV, but only 14% of it lies on its leading atom. The distortion that traps the electron costs 0.48 eV, so that its light would peak at 0.94 eV. With a calculated band mass of 0.87 free-electron masses, a hydrogen-like model would bind the electron at a charge of 0 by roughly 0.033 eV.", "No charge more negative than +1 was calculated. The defect may rearrange again to take more carriers, so which of those are stable isn't known.", "These numbers aren't settled, and are only for information. With the Fermi level at the valence-band top, the formation energy came out at 0.45 eV or less at a charge of 0. A bound isn't a run's energy, but that of the next charge with a weakly bound carrier added.", "With the Fermi level less than 1.88 eV above the valence-band top its energy is below zero, so it would form until it had pushed the Fermi level back."]}, "run_times": {"this_property": ["Our DFT code, r²SCAN single point (60 atoms, 12 k-points): 12 s on 16 vCPUs (Intel Xeon).", "Our DFT code, HSE06 single point with band energies (60 atoms, 8 k-points, bands at 3 k-points): 4.8 min on 32 vCPUs (Intel Xeon).", "Our DFT code, r²SCAN single point with band energies (60 atoms, 30 k-points, bands at 4 k-points): 33 s on 16 vCPUs (Intel Xeon).", "Our DFT code, r²SCAN DFPT Γ-point phonons, permittivity and Born charges with their ground state (60 atoms, 24 k-points, further k-points of its own for the field's response): 22 min on 16 vCPUs (Intel Xeon).", "pydefect, finite-size charge corrections, 22 runs: 2 to 5 s each on 4 vCPUs, summing to 59 s.", "Our DFT code, r²SCAN single point, 4 runs (120 atoms, 1 k-point): from 29 s to 1.8 min (spin-polarised, charged cell) on 4 vCPUs (Intel Xeon), summing to 4.5 min.", "Its runs, timed or not, include those on the perfect crystal, and any on an element, but not those behind its hull of competing phases."]}}